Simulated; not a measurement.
{"formula": "RuZn3", "space_group": "I4/mmm", "property": "surface energy and work function", "of": {"face": "(0 0 1)", "terminations": ["2 Zn, with Zn at 1.90 Å beneath it as cut", "Zn, with Ru at 0.15 Å beneath it as cut"]}, "method": {"name": "r²SCAN on a slab", "program": "dft", "known_error": "In our r²SCAN tests on four faces of Fe and Ni, work functions were 0.25 to 1.0 eV too low, and Fe's mean surface energy matched measurement; other magnets' are untested."}, "notes": ["The slab was started in the crystal's magnetic order, and no other was tried at the face.", "The surface stress is rough: in our test on one face of a metal, it went from 0.8 to 1.9 N/m with the mesh and the thickness.", "The moments are sizes, for each element's outermost atoms, however deep those lie. Each is within a sphere whose radius is about 0.4 of its atom's shortest bond, so a change in that bond at the face changes the value by that alone.", "The cut breaks 29.0 Ru–Zn (2.77 Å) and 29.0 Zn–Zn (2.66 Å) bonds per nm², for the two new faces together.", "The slab's two sides differ, so its energy and stress are their means, and any pair of numbers is in the order of the terminations.", "The slab is bare and stoichiometric. A learned potential (PET-OMat) chose its cut and starting positions, from which r²SCAN relaxed it, with its middle held. A reconstruction may have been missed, and no other thickness was tried.", "The remaining notes are on the crystal's structure and ground state.", "r²SCAN can give a metal moments that are too large, or that the real one lacks, and can choose the wrong order."], "caution": "The crystal's structure or ground state is in some doubt; see the notes after the results.", "values": {"mean_surface_energy_J_per_m2": 1.7, "work_function_eV": [4.74, 4.45], "mean_tensile_surface_stress_averaged_over_directions_N_per_m": 1.8, "outer_atoms_move_out_from_slab_middle_A": [{"Zn": -0.02}, {"Zn": 0.13}], "moment_within_spheres_of_topmost_atoms_μB": [{"Ru": 0.57}, {"Ru": 0.95}], "their_moment_within_spheres_in_the_crystal_μB": [{"Ru": 0.72}, {"Ru": 0.72}]}, "structure": {"cell": {"a": 3.717, "c": 15.643}, "sites": [["Ru", "4e", 0, 0, 0.119], ["Zn", "4c", 0, 0.5, 0], ["Zn", "4d", 0, 0.5, 0.25], ["Zn", "4e", 0, 0, 0.3714]], "relaxed_in": "r²SCAN", "starting_structure": "a measured one from the Crystallography Open Database", "slab": {"atoms": 16, "thickness_A": 15.6, "surface_cell": {"a": 3.72, "b": 3.72, "gamma": 90.0}}}, "ground_state": {"method": "r²SCAN", "program": "dft", "energy_above_hull_meV_per_atom": 0, "magnetic_order": "antiferromagnetic"}, "notes_on_the_results": {"notes": ["Another cut of this face gives 1.64 J/m².", "The remaining notes are on the crystal's structure and ground state.", "Learned potentials relaxed some other structures of this formula and put them higher, and DFT didn't calculate them, so one may still be lower.", "The ground state leaves out spin–orbit coupling, which is strong on Ru, and can change or remove the moments, and with them the order and any gap."]}, "run_times": {"this_property": ["The learned potential PET-OMat, first guess at the structure, which DFT may not use (8 atoms): 7 s on 4 vCPUs (AMD EPYC).", "The learned potential PET-OMat, screening and relaxations of candidate slabs, 3 runs (at most 96 atoms): from 31 s (1 face) to 2.5 min (14 faces) on 16 vCPUs (AMD EPYC), summing to 3.6 min.", "r²SCAN relaxation in a fixed cell, 6 runs (spin-polarised, cell with vacuum): from 44 s (32 atoms, 49 k-points, 4 steps) to 6.9 min (48 atoms, 25 k-points, 5 steps) on 16 vCPUs, summing to 17 min.", "r²SCAN single point, 10 runs (spin-polarised): from 63 s (8 atoms, 1,980 k-points) to 12 min (48 atoms, 56 k-points, cell with vacuum) on 16 vCPUs, summing to 41 min.", "Together these used 17 vCPU-hours.", "These runs were for 5 cuts of its faces together."]}}